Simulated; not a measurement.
{"formula": "MgCrSe2", "space_group": "P4/mmm", "property": "Bader charges", "method": {"name": "r²SCAN, with Bader's analysis of the density", "program": "our DFT code", "known_error": "In our tests on over 100 crystals, our DFT code's and VASP's mean charges of an element differed by 0.01 e in the median, and by about 0.3 e at most, in perchlorates, where our DFT code's match a calculation with all the electrons."}, "notes": ["Sites are numbered by element in the order of the structure's list, and are given only where an element's atoms differ by 0.05 e or more.", "A Bader charge is not an oxidation state: in a salt it's usually smaller, and in an alloy it also counts how the atoms share the space.", "Our own script averages the atoms' charges, and gives any maximum of the density on a bond between two like atoms of a non-metal or metalloid to those atoms.", "Electrons between the atoms, as in an electride, count as an atom's unless the density has a maximum there.", "The remaining notes are on the crystal's structure and ground state.", "Without a U, r²SCAN can turn an insulating sulfide or selenide with moments into a metal, as r²SCAN did GaV₄S₈ in our tests, though most such metals had no gap in HSE06 either.", "r²SCAN can give a metal moments that are too large, or that the real one lacks, and can choose the wrong order.", "r²SCAN puts the magnetic metals Cr, Fe and Co too low in energy beside many of their compounds, so this crystal's energy above the hull may be too high."], "caution": "The crystal's structure or ground state is in some doubt; see the notes after the results.", "structure": {"cell": {"a": 3.815, "c": 5.395}, "sites": [["Mg", "1a", 0, 0, 0], ["Cr", "1d", 0.5, 0.5, 0.5], ["Se", "1b", 0, 0, 0.5], ["Se", "1c", 0.5, 0.5, 0]], "relaxed_in": "r²SCAN", "starting_structure": "a calculated one from the Alexandria database"}, "values": {"mean_charges_e": {"Mg": 1.69, "Cr": 1.11, "Se": -1.4}, "charges_of_unlike_sites_e": {"Se1": -1.31, "Se2": -1.49}, "mean_basin_volumes_Å3": {"Mg": 5.9, "Cr": 12.6, "Se": 30.0}}, "ground_state": {"method": "r²SCAN", "program": "our DFT code", "energy_above_hull_meV_per_atom": 27, "magnetic_order": "antiferromagnetic"}, "notes_on_the_results": {"notes": ["The remaining notes are on the crystal's structure and ground state.", "The Cr ions lie on a symmetry axis and, by a rough count from the net moment, may have their d level partly filled, and no run started from a Jahn–Teller distortion that alternates from ion to ion. So r²SCAN could have missed a gap that needs such a distortion, or an order of the orbitals or charges."]}, "run_times": {"this_property": ["Our DFT code, r²SCAN single point with Bader charges (8 atoms, 1,296 k-points, spin-polarised): 18 s on 16 vCPUs (AMD EPYC)."]}}